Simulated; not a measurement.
{"formula": "Cs2U2W2O13", "space_group": "P-1", "property": "relaxed structure and formation energy", "method": {"name": "r²SCAN", "program": "dft", "known_error": "On compounds of Pa to Cm in our tests, with or without rVV10, it missed over 50 measured formation enthalpies by 0.07 to 0.08 eV per atom and 147 volumes by 2.2% on average. Its competing phases and elements may have used any of our builds. Put on one zero, their energies agreed within 0.13 meV per atom in nine of ten, but about one magnetic run in fifty ended in another state."}, "notes": ["The values with spin–orbit coupling rest on a further run, with no atom moved. All the others leave it out. With Pa to Cm we haven't tested the coupling's effect on the formation energy against measurement, and it can differ much between functionals and between programs.", "The hull is built from a list of measured and predicted phases of these elements, in the same method. Most of those were relaxed by a learned potential and then loosely by DFT, which in a few left the potential's cell as it was.", "In our tests the cohesive energies of 22 transition metals missed by 0.4 eV per atom on average, and a compound carries its elements' errors in proportion.", "In our tests the cohesive energies of Th to Cm missed by up to 1 eV per atom.", "A label such as Cs1 counts that element's sites, in the structure's order.", "The formation energy is relative to bcc Cs, α-U, bcc W and O₂ molecules.", "Our list of phases has no other structure of this formula, so none was compared.", "Uranium has no stable isotope, so this crystal is radioactive.", "Where empty 5f levels set the gap, that in r²SCAN can be far narrower than a hybrid functional's, and we haven't tested it against measurement.", "With spin–orbit coupling a gap in r²SCAN is usually too narrow, so it needn't be nearer the real one than the gap without."], "caution": "Some of these results are doubtful; see the notes after them.", "values": {"formation_energy_eV_per_atom": -2.787, "energy_above_hull_meV_per_atom": 0, "cohesive_energy_eV_per_atom": 6.22, "band_gap_eV": 2.48, "gap_is_direct": true, "least_direct_gap_eV": 2.48, "density_g_per_cm3": 6.03, "volume_Å3_per_atom": 19.1, "magnetic_order": "none", "formation_energy_with_spin_orbit_eV_per_atom": -2.793, "band_gap_with_spin_orbit_eV": 2.08, "least_direct_gap_with_spin_orbit_eV": 2.17, "dimensions_of_bonding": 3, "is_polar": false, "nearest_neighbours_Å": {"W–O": 1.74, "U–O": 1.8, "Cs–O": 3.09}, "neighbours": {"Cs1": "11 O at 3.09 to 3.88 Å [2 more O at 4.14 to 4.23 Å]", "Cs2": "10 O at 3.11 to 3.82 Å [1 more O at 4.07 Å]", "U1 and U2": "7 O (2 at 1.80 to 1.81 and 5 at 2.32 to 2.42 Å, the nearest two 178 to 179° apart) [distorted UO₇ pentagonal bipyramid]", "W1 and W2": "5 O at 1.74 to 1.94 Å [WO₅ trigonal bipyramid]", "O1 and O2": "1 W at 1.74 Å and 3 Cs at 3.13 to 3.57 Å", "O3": "1 U at 1.80 Å and 2 Cs at 3.47 and 3.82 Å", "O4": "1 U at 1.80 Å and 2 Cs at 3.09 and 3.88 Å", "O5": "1 U at 1.80 Å and 2 Cs at 3.23 and 3.26 Å", "O6": "1 U at 1.81 Å and 3 Cs (1 at 3.30, 1 at 3.43 and 1 at 3.44 Å)", "O7": "2 W at 1.91 and 1.94 Å (147° apart) and 1 Cs at 3.11 Å", "O8 and O10": "1 W at 1.91 to 1.92 Å and 2 U at 2.36 to 2.42 Å", "O9 and O12": "1 W at 1.92 to 1.93 Å, 2 U at 2.34 to 2.39 Å and 1 Cs at 3.44 to 3.50 Å", "O11": "1 W at 1.79 Å, 1 U at 2.32 Å and 2 Cs at 3.71 and 3.78 Å", "O13": "1 W at 1.80 Å, 1 U at 2.32 Å and 1 Cs at 3.21 Å"}, "shortest_distances_of_other_pairs_Å": {"U–W": 3.4, "W–W": 3.69, "U–U": 3.86}, "lowest_mixture_of_other_formulas": [{"formula": "Cs6W11O36", "space_group": "R-3c", "share_of_atoms": 0.507, "formation_energy_eV_per_atom": -2.405}, {"formula": "Cs4U5O17", "space_group": "Pbcn", "share_of_atoms": 0.311, "formation_energy_eV_per_atom": -3.082}, {"formula": "UO3", "space_group": "I4/mmm", "share_of_atoms": 0.182, "formation_energy_eV_per_atom": -3.24, "structure_is_from": "our own calculations"}], "energy_above_that_mixture_meV_per_atom": -19}, "measured": ["The calculation began from the structure of COD 7019647 (doi:10.1039/c2dt31000g).", "Measured: volume 18.64 Å³/atom (298 K, diffraction)."], "structure": {"cell": {"a": 7.773, "b": 9.614, "c": 10.308, "alpha": 90.79, "beta": 94.33, "gamma": 109}, "sites": [["Cs", "2i", 0.0831, 0.377, 0.3187], ["Cs", "2i", 0.0922, 0.876, 0.1433], ["U", "2i", 0.4904, 0.6864, 0.9281], ["U", "2i", 0.502, 0.8142, 0.5741], ["W", "2i", 0.355, 0.4009, 0.7042], ["W", "2i", 0.3643, 0.0309, 0.7856], ["O", "2i", 0.1322, 0.3972, 0.666], ["O", "2i", 0.1503, 0.9229, 0.8286], ["O", "2i", 0.246, 0.62, 0.9277], ["O", "2i", 0.2605, 0.7399, 0.5303], ["O", "2i", 0.2563, 0.1161, 0.3814], ["O", "2i", 0.2641, 0.2411, 0.0727], ["O", "2i", 0.2859, 0.1951, 0.7454], ["O", "2i", 0.4456, 0.0438, 0.6143], ["O", "2i", 0.4674, 0.8731, 0.7915], ["O", "2i", 0.4609, 0.4324, 0.8807], ["O", "2i", 0.4612, 0.3629, 0.5655], ["O", "2i", 0.4724, 0.6097, 0.7048], ["O", "2i", 0.4858, 0.8668, 0.0791]], "relaxed_in": "r²SCAN", "before_relaxation": {"source": "a measured one from the Crystallography Open Database", "space_group": "P-1", "cell": {"a": 7.658, "b": 9.615, "c": 10.237, "alpha": 90.61, "beta": 94.77, "gamma": 109.3}, "sites": [["Cs", "2i", 0.0873, 0.3833, 0.3158], ["Cs", "2i", 0.0943, 0.8724, 0.1442], ["U", "2i", 0.4882, 0.6846, 0.9279], ["U", "2i", 0.4996, 0.8146, 0.5729], ["W", "2i", 0.3545, 0.3999, 0.7017], ["W", "2i", 0.3613, 0.0298, 0.7859], ["O", "2i", 0.1307, 0.3943, 0.6592], ["O", "2i", 0.1465, 0.9225, 0.8301], ["O", "2i", 0.2416, 0.6169, 0.9299], ["O", "2i", 0.2564, 0.7423, 0.5277], ["O", "2i", 0.2585, 0.1181, 0.382], ["O", "2i", 0.2668, 0.244, 0.0744], ["O", "2i", 0.2816, 0.1939, 0.7435], ["O", "2i", 0.4482, 0.0443, 0.6151], ["O", "2i", 0.4603, 0.8697, 0.7904], ["O", "2i", 0.4627, 0.4314, 0.879], ["O", "2i", 0.4673, 0.3669, 0.5644], ["O", "2i", 0.4687, 0.6085, 0.7038], ["O", "2i", 0.4878, 0.8688, 0.0778]]}}, "notes_on_the_results": {"notes": ["DFT reaches this structure both by itself and after a learned potential has taken the relaxation's first steps. No distortion of lower symmetry was looked for, except any that an order of spins or orbitals brings, so the crystal may be unstable against one.", "Through its 7 O, each U shares edges with 2 U and 1 W, and corners with 3 W. Through its 5 O, each W shares an edge with 1 U, and corners with 3 U and 1 W (W–O–W 147°). That count leaves out Cs.", "The relaxed crystal is itself among the listed phases, and the Materials Project or the COD lists a sample in its space group.", "No moments survive from a start with parallel spins.", "The band gap is direct, at Γ. The valence bands are as high at a point near k = (0.25, 0, −0.11), to within 0.01 eV. The conduction bands are as low at the zone-boundary point k = (0.5, 0, 0), to within 0.01 eV. Here k is in the reciprocal axes of the conventional cell.", "Its band edges weren't searched for again with spin–orbit coupling, so its gap with that may be too wide."]}, "run_times": {"relaxation_and_ground_state": ["The learned potential PET-OMat, first guess at the structure, which DFT may not use (38 atoms): 2.3 min on 4 vCPUs (Intel Xeon).", "r²SCAN single point, 4 runs (38 atoms): from 10 s (12 k-points) to 27 s (60 k-points) on 16 vCPUs (AMD EPYC), summing to 87 s.", "r²SCAN relaxation, 2 runs (38 atoms): 81 s (12 k-points, 6 steps) and 3.4 min (18 k-points, 10 steps) on 16 vCPUs (AMD EPYC).", "r²SCAN single point with band energies, 2 runs (38 atoms, 18 k-points): 23 s (bands at 31 k-points) and 45 s (bands at 70 k-points) on 16 vCPUs (AMD EPYC).", "r²SCAN+SOC single point with band energies (38 atoms, 12 k-points, bands at 11 k-points): 43 s on 16 vCPUs (AMD EPYC).", "Together these used 2.3 vCPU-hours."]}}